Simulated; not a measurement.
{"conductor": "Mo (bcc)", "grain_boundary": "asymmetric 52.2° boundary (3 -4 0)/(2 -11 10) (Σ75)", "guest": "O", "series": ["One O atom in each repeat of the asymmetric 52.2° boundary (3 -4 0)/(2 -11 10) (Σ75) of Mo (bcc)"], "method_of_the_energies": "Plane-wave PAW DFT in our DFT code, at 0 K, without vibrations or spin–orbit coupling. The periodic cell has 296 atoms, and two boundaries about 16 Å apart, which an inversion makes alike. r²SCAN relaxed its atoms (to 0.015 eV/Å, on a coarser mesh, and without the program's test for saddles) and its third vector. The energies are single points on a mesh of 14 k-points in the whole zone, in a single layer along the normal, with a Gaussian smearing of 0.15 eV extrapolated to none, and with the search for lower electronic states on. Those in PBEsol and RPBE are on r²SCAN's structures, scaled evenly to each method's own bulk volume. The plane waves fade out smoothly around 540 eV in r²SCAN, 510 eV in PBEsol and 510 eV in RPBE. The segregation energy is the cost of moving the guest to the boundary from the perfect crystal, so a negative one favours the boundary. In the perfect crystal the guest has the lowest of 3 forms that r²SCAN relaxed, in holes that a learned potential proposed or in an atom's place. That cell is fixed, and has 144 sites and 64 k-points. Any of the host's atoms that are gained or lost count at the bulk's energy. The clean boundary has the same cutoffs and k-points.", "method_of_the_resistance": "Landauer transmission at zero bias between two semi-infinite perfect crystals, from plane-wave PAW DFT in our DFT code, in r²SCAN, PBEsol and LAK (the meta-GGA of Lebeda, Aschebrock and Kümmel), all on one structure. The junction's potential comes from a slab of 437 atoms, with about 15 Å or more of each crystal, k-points that span 38 Å or more, a Gaussian smearing of 0.1 eV and no search for lower electronic states. Each crystal's potential comes from a bulk run of its own. The plane waves fade out smoothly around 540 eV in r²SCAN, 510 eV in PBEsol and 570 eV in LAK. The conductance per area, G, is averaged over the electrons' energies at 300 K, with the atoms at rest, and is summed over 32 inequivalent k-points in r²SCAN, on a fixed mesh of 10×6. With G₁ and G₂ the perfect crystals' ballistic conductances, the specific resistance is 1/G − (1/G₁ + 1/G₂)/2, a formula that takes the arriving electrons' directions to be randomised. 1 fΩ m² is 10⁻¹⁵ Ω m². The junction is one boundary of the periodic cell, cut midway to the next on each side, and not relaxed again. The program's second, refined self-consistent run was left out.", "structure_found_by": "The clean boundary is the lowest that r²SCAN relaxed after a search on learned potentials. The learned potential PET-MAD relaxed one O atom in each of 250 of the boundary's holes, which gave 142 unlike sites that lie within 4 Å of its plane and beside a disturbed atom. This series takes that potential's three lowest, and others spread evenly over its ranks. This one was number 58 from the lowest, and r²SCAN relaxed it, with no annealing. The guests repeat with the cell.", "tests": "For three lone O and C atoms at such boundaries in Ru and Cu, finer meshes at the boundary changed the segregation energy by at most 0.025 eV (2.5%). A finer sum over k-points, with 15 Å of each crystal in place of 11, changed the added resistance by at most 3% of itself. Thicker grains weren't tested with a guest. Without one, grains about 1.7 times as thick changed the resistance by 7% in MoSi2, by 4% in Cu and by under 2% in seven other conductors. On 15 ordered grain boundaries in 11 conductors, 25 Å of each crystal in the slab changed the resistance by at most 0.5%. As a second code, SIESTA with TBtrans repeated 21 of our smaller general boundaries and faults in PBEsol, on the same structures and by the same formula. Of those, 9 had guests, and all were drawn at random. Our DFT code's whole resistance differed from SIESTA's by a median 0.9%, and by at most 19%.", "lab_check": "We found no usable measurement of what a known amount of an impurity adds to a boundary's resistance. On elemental metals' clean boundaries this method missed its lab check, as in earlier studies, since real polycrystals resisted up to several times as much. These energies haven't been compared with measurements.", "geometry": {"chosen": "At random, from the boundaries with unlike planes on the two sides that fit a small periodic cell, are turned by over 15° and lie over 10° from a symmetric one, leaving out those near Σ3 to Σ11. It stands for a general boundary, but isn't a draw from a real film's.", "lower grain": {"plane": "(3 -4 0)", "along_x": "[0 0 -1]"}, "upper grain": {"plane": "(2 -11 10)", "along_x": "[-1 -2 -2]"}, "disorientation_deg": 52.2, "that_smallest_equivalent_rotation's_axis_from_the_boundary's_normal_deg": 90, "sigma": 75, "largest_strain_of_either_grain_in_the_plane_percent": 0.0, "r²SCAN_lattice_constants_A": [3.151, 3.151, 3.151]}, "doubts": ["Some of these results are doubtful; see the notes after them."], "guests_per_nm2": 0.67, "segregation_energy_eV": {"r²SCAN": -2.24, "PBEsol": -2.23, "RPBE": -2.12}, "resistance": {"r²SCAN": {"specific_resistance_fOhm_m2": 0.965, "conductance_per_fOhm_m2": 0.5512, "perfect_crystal's_ballistic_conductance_per_fOhm_m2": {"lower grain": 1.19, "upper grain": 1.17}, "percent_of_channels_reflected": {"lower grain": 53.6, "upper grain": 52.8}, "percent_that_must_reflect_for_want_of_a_channel_at_the_same_wavevector_of_this_cell": {"lower grain": 6.0, "upper grain": 4.0}, "change_in_the_resistance_on_every_other_k_point_percent": 0.2}, "PBEsol": {"specific_resistance_fOhm_m2": 0.925, "conductance_per_fOhm_m2": 0.5723, "perfect_crystal's_ballistic_conductance_per_fOhm_m2": {"lower grain": 1.22, "upper grain": 1.21}, "percent_of_channels_reflected": {"lower grain": 53.3, "upper grain": 52.6}, "percent_that_must_reflect_for_want_of_a_channel_at_the_same_wavevector_of_this_cell": {"lower grain": 5.0, "upper grain": 4.0}, "change_in_the_resistance_on_every_other_k_point_percent": 0.3}, "LAK": {"specific_resistance_fOhm_m2": 1.02, "conductance_per_fOhm_m2": 0.5262, "perfect_crystal's_ballistic_conductance_per_fOhm_m2": {"lower grain": 1.15, "upper grain": 1.13}, "percent_of_channels_reflected": {"lower grain": 54.1, "upper grain": 53.3}, "percent_that_must_reflect_for_want_of_a_channel_at_the_same_wavevector_of_this_cell": {"lower grain": 6.0, "upper grain": 4.0}, "change_in_the_resistance_on_every_other_k_point_percent": 0.5}}, "its_range_across_methods_as_percent_of_their_mean": 9.9, "resistivity_that_one_such_boundary_across_a_line_every_10_nm_would_add_uOhm_cm": {"r²SCAN": 9.65, "PBEsol": 9.25, "LAK": 10.2}, "the_clean_boundary": {"r²SCAN_energy_J_m2": 2.03, "specific_resistance_fOhm_m2": {"r²SCAN": 0.945, "PBEsol": 0.906, "LAK": 0.999}}, "added_resistance": {"fOhm_m2": {"r²SCAN": 0.021, "PBEsol": 0.019, "LAK": 0.022}, "as_percent_of_the_clean": {"r²SCAN": 2.2, "PBEsol": 2.1, "LAK": 2.2}, "agreement": "Every method has the resistance rise.", "fOhm_m2_on_every_other_k_point": {"r²SCAN": 0.026, "PBEsol": 0.022, "LAK": 0.029}}, "the_boundary": {"about": "In r²SCAN, against the perfect crystal with as many atoms. An atom is disturbed if its dozen or so nearest neighbours lie, as a root mean square, over 0.27 Å from their places on either side. Those counts, the distances and the holes are of the host's atoms alone. A guest's neighbours reach to 1.25 times its shortest bond to another element, allowing for the atoms' sizes.", "guests": [{"height_over_the_boundary's_plane_A": -0.7, "neighbours_A": [["Mo", 2.02], ["Mo", 2.11], ["Mo", 2.11], ["Mo", 2.13], ["Mo", 2.16]], "Voronoi_volume_A3": 11.4, "Bader_charge_e": -1.24}], "the_guest_in_the_bulk": {"sort": "an added atom", "neighbours_A": [["Mo", 1.94], ["Mo", 1.94], ["Mo", 2.12], ["Mo", 2.2], ["Mo", 2.28], ["Mo", 2.42]], "Voronoi_volume_A3": 9.8, "Bader_charge_e": -1.28}, "farthest_that_a_host_atom_moved_A": 0.25, "with_the_guests": {"repeat's_area_A2": 148.9, "excess_volume_A3_per_A2": 0.26, "disturbed_atoms_per_nm2": 31.6, "thickness_of_their_layer_A": 5.3, "change_in_pairs_within_3.8_A_per_nm2": {"Mo–Mo": -10.7}, "shortest_distances_A": {"Mo–Mo": {"here": 2.39, "in_the_bulk": 2.73}}, "roomiest_hole's_distance_to_its_atoms_A": {"here": 2.24, "in_the_bulk": 1.76}}, "clean": {"repeat's_area_A2": 148.9, "excess_volume_A3_per_A2": 0.23, "disturbed_atoms_per_nm2": 31.6, "thickness_of_their_layer_A": 5.2, "change_in_pairs_within_3.8_A_per_nm2": {"Mo–Mo": -7.4}, "shortest_distances_A": {"Mo–Mo": {"here": 2.39, "in_the_bulk": 2.73}}, "roomiest_hole's_distance_to_its_atoms_A": {"here": 2.23, "in_the_bulk": 1.76}}}, "structure": {"repeat_in_the_plane_A": [[9.4523, 0.0, 0.0], [-3.1508, 15.7539, 0.0]], "lower_crystal": {"fills_the_heights_below_A": -0.158, "vectors_A": [[-3.1508, 0.0, 0.0], [0.0, -15.7539, 0.0], [1.5754, -2.2055, 0.3151]], "atoms_A": [["Mo", 4.726, 7.877, 0.0]]}, "atoms_between_A": [["Mo", 4.726, 7.879, -0.002], ["Mo", -1.575, 7.877, 0.0], ["Mo", 1.576, 7.875, 0.002], ["Mo", 6.325, 5.676, 0.301], ["Mo", 3.177, 5.68, 0.302], ["Mo", 0.028, 5.674, 0.311], ["Mo", 4.759, 3.47, 0.612], ["Mo", 7.912, 3.469, 0.614], ["Mo", 1.611, 3.47, 0.615], ["Mo", 0.012, 1.256, 0.925], ["Mo", 6.311, 1.253, 0.933], ["Mo", 3.169, 1.253, 0.934], ["Mo", -1.595, 14.806, 1.268], ["Mo", 4.704, 14.804, 1.27], ["Mo", 1.556, 14.809, 1.282], ["Mo", -0.04, 12.618, 1.586], ["Mo", 6.258, 12.612, 1.589], ["Mo", 3.106, 12.608, 1.596], ["Mo", -1.616, 10.397, 1.891], ["Mo", 4.686, 10.404, 1.905], ["Mo", 1.54, 10.394, 1.908], ["Mo", 6.287, 8.178, 2.208], ["Mo", 0.004, 8.18, 2.208], ["Mo", 3.151, 8.179, 2.223], ["Mo", 7.916, 5.985, 2.524], ["Mo", 1.613, 5.982, 2.533], ["Mo", 4.76, 5.99, 2.534], ["Mo", 6.352, 3.812, 2.8], ["Mo", 3.206, 3.809, 2.801], ["Mo", 0.055, 3.8, 2.807], ["Mo", 7.912, 1.556, 3.098], ["Mo", 1.623, 1.569, 3.102], ["Mo", 4.763, 1.568, 3.117], ["Mo", 6.258, 15.104, 3.489], ["Mo", 3.105, 15.104, 3.514], ["Mo", -0.033, 15.111, 3.523], ["Mo", -1.643, 12.932, 3.789], ["Mo", 4.648, 12.955, 3.809], ["Mo", 1.5, 12.945, 3.813], ["Mo", -0.079, 10.753, 4.06], ["Mo", 6.215, 10.74, 4.074], ["Mo", 3.072, 10.718, 4.097], ["Mo", -1.609, 8.475, 4.349], ["Mo", 1.607, 8.457, 4.413], ["Mo", 4.703, 8.487, 4.434], ["Mo", 6.383, 6.267, 4.779], ["Mo", 3.231, 6.278, 4.787], ["Mo", 0.078, 6.257, 4.805], ["Mo", 8.01, 4.119, 5.025], ["Mo", 4.858, 4.12, 5.032], ["Mo", 1.698, 4.111, 5.034], ["Mo", 6.428, 1.909, 5.168], ["Mo", 0.104, 1.875, 5.168], ["Mo", 3.272, 1.953, 5.207], ["Mo", -1.754, 15.36, 5.705], ["Mo", 1.446, 15.372, 5.816], ["Mo", 4.532, 15.371, 5.846], ["Mo", 2.924, 13.233, 6.105], ["Mo", 6.111, 13.312, 6.106], ["Mo", -0.214, 13.266, 6.138], ["Mo", 1.394, 11.022, 6.212], ["Mo", -1.78, 11.077, 6.216], ["Mo", 4.552, 11.092, 6.222], ["Mo", -0.099, 8.799, 6.333], ["Mo", 6.26, 8.751, 6.469], ["Mo", 3.179, 8.747, 6.652], ["O", 3.648, 1.031, 7.066], ["Mo", 4.947, 6.569, 7.139], ["Mo", -1.329, 6.609, 7.21], ["Mo", 1.81, 6.41, 7.239], ["Mo", 8.18, 1.886, 7.245], ["Mo", 3.456, 4.331, 7.246], ["Mo", 1.733, 1.953, 7.26], ["Mo", 0.262, 4.219, 7.261], ["Mo", 6.66, 4.448, 7.295], ["Mo", 5.293, 2.162, 7.39], ["Mo", 1.089, 8.81, 8.408], ["Mo", -1.609, 9.471, 8.445], ["Mo", 2.642, 11.053, 8.464], ["Mo", 5.216, 10.171, 8.47], ["Mo", 4.194, 13.226, 8.512], ["Mo", -0.046, 11.677, 8.514], ["Mo", 6.778, 12.396, 8.528], ["Mo", 1.49, 13.904, 8.607], ["Mo", -1.191, 14.633, 8.644], ["Mo", 5.685, 15.406, 8.753], ["Mo", 6.21, 0.287, 9.027], ["Mo", 3.443, 1.049, 9.221], ["Mo", 0.674, 1.952, 9.463], ["Mo", 7.558, 2.743, 9.481], ["Mo", 2.275, 4.121, 9.55], ["Mo", 4.937, 3.396, 9.565], ["Mo", -0.339, 4.934, 9.683], ["Mo", 6.495, 5.633, 9.721], ["Mo", 3.92, 6.305, 9.727], ["Mo", 1.372, 6.969, 10.118], ["Mo", -1.217, 7.732, 10.214], ["Mo", 5.611, 8.426, 10.249], ["Mo", 3.054, 9.221, 10.422], ["Mo", 0.424, 10.018, 10.603], ["Mo", 7.248, 10.721, 10.658], ["Mo", 4.63, 11.458, 10.697], ["Mo", 1.999, 12.224, 10.773], ["Mo", -0.651, 12.942, 10.823], ["Mo", 6.176, 13.673, 10.895], ["Mo", 3.547, 14.39, 11.003], ["Mo", 0.878, 15.107, 11.101], ["Mo", 1.381, 0.081, 11.254], ["Mo", 8.172, 0.813, 11.379], ["Mo", 5.549, 1.545, 11.482], ["Mo", 2.907, 2.282, 11.596], ["Mo", 0.271, 3.056, 11.748], ["Mo", 7.089, 3.783, 11.819], ["Mo", 4.463, 4.522, 11.884], ["Mo", 1.866, 5.236, 12.011], ["Mo", -0.77, 5.974, 12.146], ["Mo", 6.074, 6.702, 12.216], ["Mo", 3.484, 7.444, 12.339], ["Mo", 0.871, 8.183, 12.494], ["Mo", -1.755, 8.924, 12.588], ["Mo", 5.104, 9.658, 12.685], ["Mo", 2.506, 10.406, 12.793], ["Mo", -0.135, 11.159, 12.897], ["Mo", 6.686, 11.895, 12.976], ["Mo", 4.062, 12.619, 13.066], ["Mo", 1.426, 13.346, 13.165], ["Mo", -1.213, 14.086, 13.255], ["Mo", 5.601, 14.81, 13.362], ["Mo", 2.954, 15.535, 13.469], ["Mo", 3.477, 0.516, 13.579], ["Mo", 0.833, 1.247, 13.692], ["Mo", 7.645, 1.979, 13.801], ["Mo", 5.018, 2.715, 13.901], ["Mo", 2.403, 3.455, 14.01], ["Mo", -0.232, 4.192, 14.118], ["Mo", 6.591, 4.926, 14.221], ["Mo", 3.986, 5.663, 14.32], ["Mo", 1.374, 6.398, 14.442], ["Mo", -1.251, 7.135, 14.552], ["Mo", 5.588, 7.876, 14.657], ["Mo", 2.985, 8.618, 14.768], ["Mo", 0.364, 9.359, 14.878], ["Mo", 7.188, 10.097, 14.986], ["Mo", 4.573, 10.837, 15.086], ["Mo", 1.952, 11.572, 15.189], ["Mo", -0.68, 12.306, 15.29], ["Mo", 6.142, 13.039, 15.39], ["Mo", 3.511, 13.77, 15.49], ["Mo", 0.874, 14.499, 15.593], ["Mo", -1.764, 15.228, 15.7]], "upper_crystal": {"fills_the_heights_above_A": 15.752, "vectors_A": [[-9.4523, 0.0, 0.0], [3.1508, -15.7539, 0.0], [-2.6256, 0.7352, 0.105]], "atoms_A": [["Mo", 1.387, -0.526, 15.7]]}}, "notes_on_the_results": {"doubts": ["The guest moved by 1.0 Å from the potential's site, and may now be at another of this series."]}, "run_times": ["relaxations of the guest in the boundary's holes, on the learned potential PET-MAD (296 atoms): 1,130 s on 32 vCPUs (AMD EPYC).", "r²SCAN relaxation of the boundary with its guest, in our DFT code (296 atoms): 43 s on one H200.", "r²SCAN single points of the grains' perfect crystals, in our DFT code, 2 runs (1 atoms): 7 to 11 s each on one H200.", "r²SCAN relaxation of the clean boundary, in our DFT code (294 atoms): 13 s on one H200.", "relaxations of the guest in the perfect crystal's holes, on the learned potential PET-MAD (145 atoms): 72 s on 32 vCPUs (AMD EPYC).", "r²SCAN relaxation of the guest in the perfect crystal, in our DFT code, 3 runs (144 to 145 atoms): 22 to 33 s each on one H200.", "r²SCAN single point of the perfect supercell, in our DFT code, 2 runs (144 atoms): 8 to 79 s each on one H200.", "r²SCAN single point of the guest in the perfect crystal, in our DFT code (145 atoms): 90 s on one H200.", "PBEsol relaxation of the bulk, in our DFT code (1 atoms): 7 s on 16 vCPUs (AMD EPYC).", "PBEsol single point of the guest in the perfect crystal, in our DFT code (145 atoms): 57 s on one H200.", "PBEsol single point of the perfect supercell, in our DFT code (144 atoms): 38 s on one H200.", "RPBE relaxation of the bulk, in our DFT code (1 atoms): 9 s on 16 vCPUs (AMD EPYC).", "RPBE single point of the guest in the perfect crystal, in our DFT code (145 atoms): 58 s on one H200.", "RPBE single point of the perfect supercell, in our DFT code (144 atoms): 38 s on one H200.", "r²SCAN single point of the bicrystal with its guests, in our DFT code (296 atoms): 168 s on one H200.", "PBEsol single point of the bicrystal with its guests, in our DFT code (296 atoms): 89 s on one H200.", "PBEsol single points of the grains' perfect crystals, in our DFT code (1 atoms): 12 s on one H200.", "RPBE single point of the bicrystal with its guests, in our DFT code (296 atoms): 91 s on one H200.", "RPBE single points of the grains' perfect crystals, in our DFT code (1 atoms): 12 s on one H200.", "r²SCAN single point of the bicrystal, in our DFT code (294 atoms): 154 s on one H200.", "PBEsol single point of the bicrystal, in our DFT code (294 atoms): 83 s on one H200.", "RPBE single point of the bicrystal, in our DFT code (294 atoms): 97 s on one H100.", "r²SCAN transmission in our DFT code, 2 runs (436 to 437 atoms): 521 to 554 s each on one H200.", "PBEsol transmission in our DFT code, 2 runs (436 to 437 atoms): 451 to 477 s each on one H200.", "LAK transmission in our DFT code, 2 runs (436 to 437 atoms): 566 to 591 s each on one H200.", "r²SCAN relaxation of the boundary with its guests taken out again, in our DFT code (294 atoms): 23 s on one H200."]}